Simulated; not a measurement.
{"formula": "Ti6CoAs2", "space_group": "P-62m", "property": "magnetic ground state among collinear orders", "method": {"name": "r²SCAN", "program": "dft", "known_error": "On metals with no moment on V to Ni or in an f shell in our tests, it told rightly whether a magnet has a net moment or is an antiferromagnet in 4 of 7, gave moments to 7 of 18 that have no magnetic order, and made weak magnets' moments several times too large. Its competing phases and elements may have used any of our builds. Put on one zero, their energies agreed within 0.13 meV per atom in nine of ten, but about one magnetic run in fifty ended in another state."}, "notes": ["The moments are spins alone, and a site's is that within a sphere whose radius is about 0.4 of its atom's shortest bond.", "A label such as Ti1 counts that element's sites, in the structure's order.", "r²SCAN puts the magnetic metals Cr, Fe and Co too low in energy beside many of their compounds, so one that has been made can seem unstable, most of all where that element is among its competing phases.", "Plain r²SCAN's moments in the antiferromagnetic metals that we tested were about right where the measured ones are large, but 1 to 2 μB too high where those are about 2 μB or less. Plain r²SCAN also gives moments, small or large, to many metals that have no magnetic order."], "caution": "Some of these results are doubtful; see the notes after them.", "values": {"magnetic_order": "antiferromagnetic", "kind_of_order_is_decided_in_this_method": true, "net_moment_μB_per_formula_unit": 0.0, "site_moments_μB": {"Ti1": [0.38, -0.38, 0.34, -0.34], "Co": [0.2, -0.2]}, "list_of_orders": [{"order": "the ground state's order (spins opposed in all of the Ti1–Ti1 pairs at 3.31 Å and 2/3 at 3.65 Å)", "energy_meV_per_magnetic_atom": -5.3}, {"order": "spins opposed in all of the Ti1–Ti1 pairs at 3.31 Å and none at 3.65 Å (0.2 μB on Ti and 0.1 μB on Co)", "energy_meV_per_magnetic_atom": -1.1}, {"order": "no moments", "energy_meV_per_magnetic_atom": 0}]}, "structure": {"cell": {"a": 6.958, "c": 3.322}, "sites": [["Ti", "3f", 0.4089, 0, 0], ["Ti", "3g", 0.752, 0, 0.5], ["Co", "1a", 0, 0, 0], ["As", "2d", "1/3", "2/3", 0.5]], "relaxed_in": "r²SCAN", "starting_structure": "a calculated one, made by putting other elements into a structure from the Materials Project or the Crystallography Open Database and relaxing it with the learned potential PET-OMat"}, "ground_state": {"method": "r²SCAN", "program": "dft", "energy_above_hull_meV_per_atom": 13}, "notes_on_the_results": {"notes": ["By their coarse meshes of k-points, the list's energies can be several meV off.", "Spins are parallel out to 2.84 Å, and opposed in all of the Co–Co pairs at 3.32 Å and in all of the Ti1–Ti1 pairs at 3.32 Å. DFT often gives a metal weak moments that the real one lacks, so this one's may not be real.", "This is the lowest state found from six collinear starts. The list's distances and energies, per magnetic atom, are from rougher runs with fewer k-points, on the structure relaxed from parallel spins. With the two compared states relaxed and with the full k-points, this state lies 4.2 meV per magnetic atom below the state without moments. The atoms that count as magnetic here are half of the Ti and all of the Co."]}}